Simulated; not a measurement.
{"material": "A free film of tetragonal (P4₂/nmc) ZrO2 with (101) faces, 5 layers of cations thick, at its crystal's own lattice, with 1 × (O replaced by 2 F) on each face of the cell", "series": ["A free film of tetragonal (P4₂/nmc) ZrO2 with (101) faces, 5 layers of cations thick, at its crystal's own lattice, with both faces ended alike. What changes is the ending.", "A free film of a compound in the phase tetragonal (P4₂/nmc) with (101) faces, 5 layers of cations thick, at its crystal's own lattice, with 1 × (O replaced by 2 F) on each face of the cell. What changes is the compound.", "A free film of ZrO2 with faces that come from the fluorite cube's {111}, 5 layers of cations thick, at its crystal's own lattice, with 1 × (O replaced by 2 F) on each face of the cell. What changes is the phase and its face.", "A free film of tetragonal (P4₂/nmc) ZrO2 with (101) faces, 5 layers of cations thick, at its crystal's own lattice, with n × (O replaced by 2 F) on each face of the cell. What changes is the number n."], "method": "Plane-wave PAW DFT in VASP 6.6.1, with static nuclei and a 600 eV cutoff, on a neutral periodic film of Zr20O38F4 with 14 Å of vacuum and a dipole correction. It was cut from the crystal's r²SCAN+rVV10 structure (indexed on a cell of 3.595, 3.595 and 5.204 Å at 90.0°, 90.0° and 90.0°), with a face of 7.189 × 7.275 Å at 60.4°. Energies are on a 1×2 k-mesh that is shifted off Γ. Levels are on a 2×2 one with Γ, which can miss a band's edge, and so are HSE06's energies, as differences from r²SCAN+rVV10's. One-shot HSE06 is HSE06's energy and levels on r²SCAN+rVV10's orbitals, without self-consistency. There is no vibrational energy, substrate or electrode. The learned potential PET-MAD, with an electrostatic term of ours, relaxed 429 arrangements of a face on 1 cut of the crystal, with the inside held, and then 30 whole films. It also relaxed 1 start made from the forms that like films take at another thickness or strain, in a smaller cell or in a like compound. With steps from PET-MAD, r²SCAN+rVV10 relaxed 1 structure. No larger cell was searched, and no other phase unless this film or a like one fell into it. Every atom was free, with no symmetry. The other functionals' values are single points on that structure and on its crystal's. By our own marks, a film keeps its phase if at most a twentieth of its middle layers' bonds break, as few are new, and as vectors they lie within 0.3 Å of the crystal's on average, and keep 40% of the differences between their lengths. A bond that moves by over 1.2 Å counts as broken.", "known_errors": ["We have no measured energy for this sort of ending.", "The crystals' ionisation energies in HSE06, one-shot or self-consistent, against 9 from photoemission on oxides and GaN: 7% off on average (our mark is 10%), and 3 are too large in size; the changes between them are 71% off (mark 50%), and 24 of 27 go the right way. This missed our marks.", "A search with twice the effort, from another seed, found a lower form, by over 0.02 J/m², in 3 of 34 films with an ending or moved ions that keep their phase. The largest gain was 0.09 J/m², or 8% of their mean surface energy.", "The records give the forms so found, but a film with no such start may have missed as much.", "In PBEsol, Quantum ESPRESSO's energies for each area differ from VASP's by 1.1% on average, in 82 of our bare films.", "On average over the 319 of our bare ZrO2 films that had both, one-shot HSE06 differs from self-consistent HSE06 by 0.2% in the energy for each area, +0.05 eV (+0.6%) in the ionisation energy and +0.12 eV (+2.4%) in the gap."], "thickness_at_the_crystal's_density_nm": 1.48, "r²SCAN+rVV10_phase": "Of the 64 bonds that its middle has as cut, it has broken 0, and it has made 0 new. As vectors they lie 0.05 Å from the crystal's, and have 98% of the differences between their lengths. The coordination there is 6.7. So it keeps its phase.", "energies": {"about": "The film's energy over that of its crystal and the gases, for the area of its two faces, so it's their mean. The cell takes up 4 HF and gives off 2 H2O, as free molecules at 0 K.", "surface_energy_J_per_m2": {"r²SCAN+rVV10": 0.553, "r²SCAN": 0.34, "PBEsol": 0.365, "LDA": 0.515, "one-shot HSE06": 0.303, "spread_as_percent_of_the_main_value": 45}, "the_compound's_usual_phase": "monoclinic (P2₁/c)", "the_film's_energy_over_that_phase's_crystal_and_the_gases_meV_per_cation": {"r²SCAN+rVV10": 217.9, "r²SCAN": 176.3, "PBEsol": 182.2, "LDA": 201.0, "one-shot HSE06": 182.6}, "its_own_crystal's_part_of_that_meV_per_cation": {"r²SCAN+rVV10": 60.9, "r²SCAN": 79.8, "PBEsol": 78.7, "LDA": 54.7, "one-shot HSE06": 96.6}, "coverage": "2.20 × (O replaced by 2 F) per nm²", "energy_of_the_change_from_the_bare_film_eV": {"for": "each (O replaced by 2 F)", "r²SCAN+rVV10": -2.576, "r²SCAN": -2.551, "PBEsol": -2.345, "LDA": -2.542, "one-shot HSE06": -2.432, "methods_agree_on_the_sign": "yes"}}, "r²SCAN+rVV10_stress": {"about": "The film's stress beyond its crystal's, as the mean of its two faces. It's positive where a face would shrink, and x is along the cell's first axis.", "surface_stress_N_per_m": {"xx": 2.46, "yy": 3.38, "xy": 0.57}}, "levels_eV": {"the_top's_vacuum_over_the_bottom's": {"r²SCAN+rVV10": 0.0, "r²SCAN": 0.0, "PBEsol": 0.0, "LDA": 0.0}, "about_the_edges": "Against the vacuum beside each face. The film's own edges are its last filled and first empty levels, wherever in the film they lie. The crystal's edges are those of the bulk, placed by the mean potential at the middle layers' cations, so they leave out surface states and confinement.", "the_film's_own_edges": {"r²SCAN+rVV10": {"top": {"ionisation_energy": 8.19, "electron_affinity": 3.63}, "bottom": {"ionisation_energy": 8.19, "electron_affinity": 3.62}, "gap": 4.56}, "one-shot HSE06": {"top": {"ionisation_energy": 8.93, "electron_affinity": 3.14}, "bottom": {"ionisation_energy": 8.93, "electron_affinity": 3.14}, "gap": 5.79}}, "the_crystal's_edges": {"r²SCAN+rVV10": {"top": {"ionisation_energy": 8.37, "electron_affinity": 3.78}, "bottom": {"ionisation_energy": 8.37, "electron_affinity": 3.78}, "gap": 4.59}, "one-shot HSE06": {"top": {"ionisation_energy": 9.08, "electron_affinity": 3.29}, "bottom": {"ionisation_energy": 9.08, "electron_affinity": 3.29}, "gap": 5.79}}, "change_in_the_crystal's_ionisation_energy_from_the_bare_film_as_the_faces'_mean": {"r²SCAN+rVV10": 0.79, "one-shot HSE06": 0.78, "methods_agree_on_the_sign": "yes"}}, "r²SCAN+rVV10_structure": {"about": "Coordinations are Hoppe's effective ones, with their weighted bond lengths. An anion's charge is Bader's, with its hydrogens'. A face's anions are those down to 1.2 Å under its outer layer of cations.", "space_group_within_0.05_A": "P-1", "its_cut_leaves_two_like_faces": true, "the_crystal": {"coordination": 6.7, "bond_A": 2.156, "bader_charge_e": 2.69, "anions": ["8 O on 4 cations at 2.23 Å, -1.34 e"]}, "layers_of_cations_from_the_top": {"coordination": [5.7, 6.7, 6.7, 6.7, 5.7], "bond_A": [2.12, 2.156, 2.158, 2.156, 2.12], "bader_charge_e": [2.69, 2.69, 2.69, 2.69, 2.69]}, "spacings_between_them_A": [2.952, 2.962, 2.961, 2.952], "their_changes_from_the_crystal's_percent": [-0.2, 0.1, 0.1, -0.2], "each_face's_anions_and_any_foreign_ones_inside": {"top": ["1 F on 1 cation at 1.90 Å, -0.68 e", "1 F on 2 cations at 2.25 Å, -0.79 e", "4 O on 3 cations at 2.17 Å, -1.33 e", "3 O on 4 cations at 2.22 Å, -1.34 e"], "bottom": ["1 F on 1 cation at 1.90 Å, -0.68 e", "1 F on 2 cations at 2.25 Å, -0.79 e", "4 O on 3 cations at 2.17 Å, -1.33 e", "3 O on 4 cations at 2.22 Å, -1.34 e"]}, "cell_A": [[7.189, 0.0, 0.0], [3.595, 6.325, 0.0], [0.0, 0.0, 30.0]], "fractional_positions": {"F": "0.7617 0.4281 0.7665; 0.3632 0.6575 0.7326; 0.0594 0.9973 0.2674; 0.6609 0.2265 0.2335", "O": "0.9571 0.6217 0.7207; 0.4652 0.0759 0.7172; 0.9641 0.0630 0.7161; 0.5941 0.3249 0.6773; 0.1070 0.2778 0.6764; 0.6143 0.7168 0.6714; 0.1540 0.7312 0.6637; 0.7605 0.9553 0.6310; 0.2810 0.9586 0.6256; 0.3032 0.3842 0.6204; 0.8049 0.3967 0.6152; 0.9410 0.6221 0.5791; 0.4399 0.6143 0.5787; 0.9685 0.0525 0.5698; 0.4821 0.0498 0.5688; 0.6119 0.2808 0.5301; 0.1078 0.2808 0.5290; 0.6437 0.7119 0.5200; 0.1436 0.7133 0.5190; 0.2792 0.9413 0.4810; 0.7792 0.9427 0.4799; 0.3148 0.3739 0.4709; 0.8107 0.3738 0.4699; 0.9406 0.6048 0.4312; 0.4543 0.6022 0.4301; 0.9829 0.0404 0.4213; 0.4817 0.0326 0.4209; 0.6176 0.2580 0.3848; 0.1194 0.2704 0.3795; 0.1416 0.6961 0.3743; 0.6621 0.6995 0.3690; 0.2686 0.9233 0.3362; 0.8084 0.9380 0.3286; 0.3153 0.3769 0.3235; 0.8282 0.3300 0.3227; 0.4583 0.5916 0.2839; 0.9571 0.5788 0.2828; 0.4655 0.0329 0.2793", "Zr": "0.8033 0.4190 0.7037; 0.7865 0.9241 0.6985; 0.2812 0.9373 0.6938; 0.2758 0.4348 0.6924; 0.6226 0.7495 0.6011; 0.6241 0.2551 0.6001; 0.1185 0.2562 0.5970; 0.1235 0.7549 0.5966; 0.4650 0.0741 0.5008; 0.4645 0.5748 0.5003; 0.9584 0.0799 0.4996; 0.9580 0.5806 0.4991; 0.2994 0.8998 0.4034; 0.3039 0.3984 0.4030; 0.7983 0.3996 0.3999; 0.8003 0.9052 0.3989; 0.1466 0.2197 0.3076; 0.1411 0.7174 0.3062; 0.6359 0.7305 0.3014; 0.6189 0.2359 0.2963"}}, "run_times": ["a crystal's r²SCAN+rVV10 relaxation in VASP, with steps from PET-MAD, 2 runs (12 atoms): 274 to 305 s each on 16 vCPUs (AMD EPYC).", "a search of the faces with the learned potential PET-MAD, 5 runs (60 to 62 atoms): 171 to 395 s each on 16 vCPUs (AMD EPYC, Intel Xeon).", "a film's r²SCAN+rVV10 relaxation in VASP, with steps from PET-MAD, 3 runs (60 to 62 atoms): 843 to 1,482 s each on 16 vCPUs (AMD EPYC).", "relaxations with the learned potential PET-MAD, 4 runs (60 to 62 atoms): 40 to 90 s each on 8 vCPUs (AMD EPYC, Intel Xeon).", "a film's single points in VASP, in r²SCAN+rVV10, r²SCAN, PBEsol and the LDA, with Bader's charges by critic2, 2 runs (60 to 62 atoms): 1,275 to 1,473 s each on 16 vCPUs (AMD EPYC).", "a film's one-shot HSE06 single point in VASP, after one in r²SCAN+rVV10, 2 runs (60 to 62 atoms): 1,284 to 1,690 s each on 16 vCPUs (AMD EPYC).", "a crystal's single points in VASP, in r²SCAN+rVV10, r²SCAN, PBEsol and the LDA, with Bader's charges by critic2 (12 atoms): 263 s on 8 vCPUs (AMD EPYC).", "a crystal's one-shot HSE06 single point in VASP, after one in r²SCAN+rVV10, 3 runs (12 atoms): 183 to 312 s each on 8 vCPUs (AMD EPYC).", "a crystal's single points in VASP, in r²SCAN+rVV10, r²SCAN, PBEsol and the LDA, with Bader's charges by critic2, 2 runs (12 atoms): 155 to 179 s each on 16 vCPUs (AMD EPYC).", "a molecule's r²SCAN+rVV10 relaxation in VASP, and its single points in the other functionals, 2 runs (2 to 3 atoms): 457 to 496 s each on 16 vCPUs (AMD EPYC)."]}